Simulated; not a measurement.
{"formula": "Cr4ZnC2As", "space_group": "P-6m2", "property": "magnetocrystalline anisotropy and orbital moments", "method": {"name": "r²SCAN with spin–orbit coupling, in the projected form, by second variation, summed by tetrahedra", "program": "dft", "known_error": "On 20 ferromagnetic metals in our tests, given their measured structures and orders, it had the measured easy direction for 16 and the anisotropy constant within a factor of two for 10, but another order can reverse its sign. r²SCAN has no unique form for spins that can tilt. On 60 random magnets with small cells, in the DFT code but with smearing, older PAW data and coarser k-meshes, the spin–orbit part in its multicollinear form, which we trust less, differed from the projected form's by a median of 21%, and had the other sign for 6. In the projected form, second variation came within 10% of self-consistent runs for 56 of the 58 of those that had both."}, "notes": ["The anisotropy is for 0 K, and includes the dipolar energy. We haven't tested the orbital moments against measurements.", "The remaining notes are on the crystal's structure and ground state.", "r²SCAN puts the magnetic metals Cr, Fe and Co too low in energy beside many of their compounds, so one that has been made can seem unstable, most of all where that element is among its competing phases.", "r²SCAN can give a metal moments that are too large, or that the real one lacks, and can choose the wrong order."], "caution": "Some of these results are doubtful; see the notes after them.", "values": {"anisotropy_constant_MJ_per_m3": -0.44, "anisotropy_energy_meV_per_magnetic_atom": -0.067, "easy_plane_at_right_angles_to": "c", "direction_is_clear_of_the_k_point_error": true, "orbital_moments_μB": {"spins along c": {"Cr1": -0.014, "Cr2": -0.011, "As": 0.005}, "spins along a": {"Cr1": -0.008, "Cr2": -0.016, "As": 0.001}}}, "structure": {"cell": {"a": 3.048, "c": 11.968}, "sites": [["Cr", "2g", 0, 0, 0.3458], ["Cr", "2h", "1/3", "2/3", 0.1764], ["Zn", "1a", 0, 0, 0], ["C", "2i", "2/3", "1/3", 0.26], ["As", "1d", "1/3", "2/3", 0.5]], "relaxed_in": "r²SCAN", "starting_structure": "a calculated one from the Open Quantum Materials Database"}, "ground_state": {"method": "r²SCAN", "program": "dft", "energy_above_hull_meV_per_atom": 102, "magnetic_order": "antiferromagnetic"}, "notes_on_the_results": {"notes": ["In the calculated order, spins are opposed in all of the Cr1–Cr2 pairs at 2.68 Å and in none of the Cr1–Cr1 pairs at 3.05 Å. An element's sites are numbered as they come in the structure. The real crystal's pattern can be another.", "Spin–orbit coupling is added to the collinear state by second variation. In r²SCAN the spin moments within atomic spheres are Cr1 ±1.94, Cr2 ±2.04, As ±0.13 μB.", "The spins lie in the plane at right angles to c. Along c they cost 0.067 meV per magnetic atom more, so K = −0.44 MJ/m³, to within about 0.02 from the k-points and how they are summed.", "In meV per magnetic atom, the energy along a less that along c is made of +0.015 from spin–orbit coupling in second variation with smearing, −0.006 from removing the smearing and −0.076 from the dipolar fields between the atoms (without a sample's shape). Half the change in each element's spin–orbit energy is Cr +0.045, Zn −0.005, C +0.000, As −0.024. That splits what two elements cause together equally between them, and would add up to the first part if second order were exact.", "Orbital moments are means over a site's atoms, projected on orthogonalised (Löwdin) atomic orbitals, in second variation, and positive where parallel to the atom's spin.", "The elements' parts nearly cancel, so second variation may be far off a self-consistent result.", "The dipolar part is summed over the spin density of the run without spin–orbit coupling. It leaves out each atom's field on itself, taking an atom to be all the points that lie nearest to it. With touching spheres as the atoms, it would be −0.071 meV per magnetic atom, in place of −0.076.", "In its projected form, r²SCAN sees the spin density only along the direction that is being tested, so a tilt of the spins away from that direction has no exchange field.", "The finest k-mesh has 2,304 points. The directions' energies are summed on it by tetrahedra, which have no smearing but converge more slowly with the k-mesh. The density, the spin and orbital moments and the elements' shares have a Gaussian smearing of 0.1 eV. The PAW data and the cutoff, of 528 eV, are the defaults of the DFT code."]}, "run_times": {"this_property": ["r²SCAN single point (16 atoms, 288 k-points, spin-polarised): 20 s on 4 vCPUs (Intel Xeon).", "NumPy and SciPy, dipolar sum over the spin density: 5 s on 4 vCPUs (Intel Xeon).", "r²SCAN single point with force-theorem magnetic anisotropy, continued from the converged state, 2 runs (16 atoms, 288 k-points, spin-polarised): 90 s and 5.0 min (2,304-point k-mesh for the non-self-consistent bands) on 4 vCPUs (Intel Xeon).", "Together these used 28 vCPU-minutes."]}}